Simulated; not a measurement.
{"formula": "Cd3SiO5", "space_group": "P4/nmm", "property": "point defect", "of": {"defect": "Cr on Cd's site", "site": ["Cd", "2c", 0.25, 0.25, 0.4647]}, "method": {"name": "r²SCAN supercell at one k-point, searched from several starting structures in PBEsol, corrected for its size, and set against HSE06's band edges", "program": "VASP 6.6.1, with our DFT code for the band edges and the permittivity, and pydefect 0.10.1 for the correction", "known_error": "Twenty-nine levels of Ti to Cu, nearly all in tetrahedral semiconductors, were 0.2 eV from measured ones on average, but both in gaps of over 3.5 eV were 0.8 too high; formation energies were 0.5 eV off for Schottky and Frenkel pairs, nearly all in halides, and a like calculation of neutral oxygen vacancies was 0.8 eV off."}, "notes": ["The remaining notes are on the crystal's structure and ground state.", "The gap of an oxide of Zn, Cd, In or tetravalent Sn in r²SCAN is often half the real one."], "caution": "Some of these results are doubtful; see the notes after them.", "structure": {"origin_choice": 2, "cell": {"a": 6.827, "c": 4.997}, "sites": [["Cd", "2c", 0.25, 0.25, 0.4647], ["Cd", "4d", 0, 0, 0], ["Si", "2b", 0.75, 0.25, 0.5], ["O", "2c", 0.25, 0.25, 0.8938], ["O", "8i", 0.25, 0.5607, 0.3008]], "relaxed_in": "r²SCAN", "starting_structure": "a calculated one from the Materials Project"}, "values": {"host_band_gap_eV": 2.52, "stable_charges": [3, 2, 1, 0], "further_charges_may_be_stable": true, "transition_levels": [{"charges": "+3/+2", "above_valence_band_eV": 0.61, "below_conduction_band_eV": 1.91}, {"charges": "+2/+1", "above_valence_band_eV": 1.39, "below_conduction_band_eV": 1.13}, {"charges": "+1/0", "above_valence_band_eV": null, "below_conduction_band_eV": null}], "formation_energy_with_fermi_level_at_valence_band_top_eV": {"+4": -3.46, "+3": -4.15, "+2": -3.54, "+1": -2.15, "0": null}, "formation_energy_with_fermi_level_in_mid_gap_eV": -1.02, "growth_for_these_energies": {"favours_the_defect": "most", "chemical_potentials_from_elements_at_0_K_eV": {"Cr": -2.43, "Cd": 0.0}, "in_equilibrium_with": ["elemental Cd", "solid CdO from the Materials Project", "solid CdCr₂O₄ from the Materials Project"]}, "unpaired_electrons": {"+3": 1, "+2": 2, "+1": 3}, "capture_of_a_carrier": {"charge_before": 1, "captures": "hole", "zero_phonon_line_eV": 1.39, "relaxation_energy_eV": 1.17, "mean_phonon_energy_meV": 31, "huang_rhys_factor": 37.4, "classical_barrier_to_nonradiative_capture_eV": 0.01, "emission_peak_if_radiative_eV": null, "emission_width_at_300_K_eV": null}}, "ground_state": {"method": "r²SCAN", "program": "our DFT code", "energy_above_hull_meV_per_atom": 1, "magnetic_order": "none"}, "notes_on_the_results": {"notes": ["Charges from +4 to 0 were calculated, in a supercell of 72 atoms whose images lie 10.0 Å apart. There, at one mean-value k-point, away from Γ, VASP relaxed 33 defect structures with PBEsol, and then, with r²SCAN, the best at each charge that the defect held. A relaxation stops, often at its first step in the second functional, once it is predicted to gain under 4 meV more in the first or 8 meV in the second, and that gain is counted. One that runs out of steps may have up to 50 meV left. The size correction (after Kumagai and Oba) uses a static permittivity of 9.4 to 19.2 by axis. Of two sites it is on the one that is lowest at a charge of +4, by 0.33 eV in PBEsol. Its other charges were started only there, and on another site its levels may differ.", "Aligned by the mean electrostatic potential, HSE06's valence-band top lies 0.70 eV below r²SCAN's, and its conduction-band bottom 0.27 eV above r²SCAN's, whose gap is 1.54 eV with the supercell's settings. Unless it is said below, a deep level stays put while those edges move, so its depth changes by that edge's shift.", "The level (+1/0) isn't given: a further electron may well be held like the one before it, but this method can't show how deeply. It isn't known whether the defect can turn negative.", "At a charge of +3, with one unpaired electron and 76% of the atoms' spin on one Cr, it has 5 O at 1.60 to 1.98 Å, where Cd had 5 O at 2.14 to 2.27 Å, and lies 0.5 Å off the site, and one O atom has moved 1.1 Å towards the defect's site. At a charge of +2, with two unpaired electrons and 91% of the atoms' spin on one Cr, it has 5 O at 1.69 to 2.00 Å, where Cd had 5 O at 2.14 to 2.27 Å, and lies 0.3 Å off the site, and one O atom has moved 0.8 Å towards the defect's site. At a charge of +1, with three unpaired electrons and 96% of the atoms' spin on one Cr, it has 6 O at 1.95 to 2.25 Å, where Cd had 5 O at 2.14 to 2.27 Å, and lies 0.3 Å off the site.", "At a charge of +1 the defect can capture a hole from the valence-band top, which frees 1.39 eV. The atoms then move, by 5.6 amu^½ Å in mass-weighted distance, and give 1.17 eV to phonons, so the emission peaks at 0.22 eV. Of that relaxation, 0.33 eV is the correction for the cell's size, mostly for the ions' polarisation beyond it. The motion and its forces are only those within the cell. By the forces that set off that motion, the phonons' mean energy is 31 meV, and so the Huang–Rhys factor is 37. That makes the band 0.45 eV wide at half its height in the cold, and 0.61 eV at 300 K. The two states' parabolas cross 0.01 eV up, which is the classical barrier to capture without light. Any error in HSE06's gap passes into these energies. Stiff modes rule the phonons' mean energy, so the Huang–Rhys factor is a lower bound. This isn't the light of a transition within Cr's own d or f shells, which wasn't calculated. By these energies so much of what the capture frees goes to phonons that it would hardly give light, so its peak and width are only for information. The hole is taken from its band's edge, though by this method it first traps itself in this crystal, by 0.40 eV, which would lower the zero-phonon line by as much. In our tests in GaN, this method's emission peaks were 0.15 to 0.9 eV too low.", "At a charge of +2 and 0 at least one starting structure didn't settle, or rearranged the whole cell, and is left out. Where Cr has a partly filled d or f shell, its levels are less sure, since r²SCAN misplaces such a shell. At a charge of +4 a state with two unpaired electrons lay lowest in PBEsol, but had some of its charge in a band. So the one that was kept, with no unpaired electrons, may be an excited state, and that charge more stable than it seems.", "These numbers aren't settled, and are only for information. With the Fermi level at the valence-band top, the formation energy came out at 0.35 eV or less at a charge of 0. A bound isn't a run's energy, but that of the next charge with a weakly bound carrier added.", "O₂ is taken as no richer than at 1000 K and 1 bar, and all else is at 0 K. With the Fermi level less than 2.15 eV above the valence-band top its energy is below zero, so it would form until it had pushed the Fermi level back.", "At a charge of +4, where it isn't stable, the last carriers may be the band's own, which only so small a cell holds near the defect. The size correction reaches 2.1 eV, so the energy at a charge of +4 is less sure. The level (+3/+2) lies inside r²SCAN's own valence band, and would leave the gap if it moved with that edge to HSE06's. Only the nearest neighbours are listed, so longer bonds may be left out. HSE06 often makes so wide a gap too narrow, by a few tenths of an eV or, in the widest, by over 2 eV, so levels may lie further from one edge or both than is given, and one just inside the true gap may be missed. The edges' error also passes into the formation energies of charged states, and of those with a shallow or localised carrier."]}, "run_times": {"this_property": ["Our DFT code, r²SCAN single point (18 atoms, 48 k-points): 8 s on 4 vCPUs (Intel Xeon 6975P-C).", "Our DFT code, HSE06 single point with band energies (18 atoms, 54 k-points, bands at 1 k-point): 34 s on 16 vCPUs (AMD EPYC).", "Our DFT code, r²SCAN single point with band energies (18 atoms, 108 k-points, bands at 4 k-points): 18 s on 4 vCPUs (AMD EPYC).", "Our DFT code, r²SCAN DFPT Γ-point phonons, permittivity and Born charges with their ground state (18 atoms, 72 k-points, further k-points of its own for the field's response): 83 s on 16 vCPUs (AMD EPYC).", "pydefect, finite-size charge corrections, 29 runs: 2 to 3 s each on 4 vCPUs, summing to 65 s.", "Its runs, timed or not, include those on the perfect crystal, and any on an element, but not those behind its hull of competing phases."]}}